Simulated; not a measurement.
{"material": "amorphous SiO₂/largely crystalline HfO₂ with an oxide layer of 75% Be and 25% In", "family": "dipole layers between amorphous silica and largely crystalline hafnia", "design": {"dopant": "In", "codopant": "Be", "share": 75}, "added_cations_1e14_per_cm2": {"Be": 5.44, "In": 1.81}, "method": "Learned potentials made this structure. NEP89 quenched the two films, and PET-MAD relaxed them, and then, with every mass set to 25 u, melted the middle of the stack at 5000 K, held it at 3200 K for 4.5 ps, cooled it to 1400 K in 9 ps and then to 100 K, and relaxed it. r²SCAN at 500 eV (PAW, Γ point, dipole correction) then relaxed it for up to 12 steps, towards 0.12 eV/Å. Atoms tagged 0 stayed where the potentials put them, and those tagged 2 moved as one body. The undoped stacks' and crystalline oxides' values were calculated beforehand in the DFT code, with the same PAW files. A threshold shift is the vacuum step of a blank, which is the same stack with a layer of HfO₂, less this stack's.", "check_against_measurements": "This method missed its check: for six elements, differences between mean shifts were 0.32 V off, where 0.25 was allowed and predicting no change gives 0.44. That supports a large change's direction, and not its size. The other quantities are unchecked. No measured shift was compared for Be. No measured shift was compared for In.", "limits": "There is no silicon channel, gate metal or fixed charge, and the layer was put at the interface by hand. The potentials have no explicit long-range electrostatics. PET-MAD's energies favour large dipoles more than r²SCAN's do, so it probably exaggerates differences between layers. The slab's free faces can set its gap. The melt's height is fixed by an assumed volume for each oxide, which the added thickness mostly repeats.", "note": "This is one small glass. Its step scatters from glass to glass by 0.6 to 1.2 V, depending on the layer, so only the mean of many is a prediction. A state's shares are as the DFT code divides it among the atoms, and another division would give other shares.", "zero_of_the_shifts": "The blank only adds HfO₂ to HfO₂, which should shift nothing, yet its vacuum step lies 0.26 ± 0.05 V from that of the stack with no layer, for an unknown cause. So the zero of these shifts is unsure by about that much, and those from the blank were mostly more negative than the measured ones.", "threshold_shift_of_all_cells_V": {"mean": 0.143, "standard_error": 0.076, "cells": 128, "mean_from_the_stack_with_no_layer": 0.407}, "r2SCAN": {"vacuum_step_hafnia_less_silica_eV": -1.053, "slab_gap_eV": 3.63, "highest_filled_state_shares": {"O": 0.94, "Si": 0.02, "Hf": 0.01, "Be": 0.02, "In": 0.0}, "lowest_empty_state_shares": {"O": 0.5, "Si": 0.01, "Hf": 0.1, "Be": 0.02, "In": 0.37}, "threshold_shift_V": -0.536, "largest_force_left_eV_per_angstrom": 0.093, "dopants": {"Be": {"effective_coordination_number": 3.24, "oxygen_bond_angstrom": 1.564, "share_of_its_oxygens_on_Si": 0.41, "share_of_its_oxygens_on_Hf": 0.65}, "In": {"effective_coordination_number": 4.58, "oxygen_bond_angstrom": 2.117, "share_of_its_oxygens_on_Si": 0.1, "share_of_its_oxygens_on_Hf": 1.0}}, "Si_O_Si_bridges": 43, "oxygens_on_one_Si": 10, "O_O_bonds": 0}, "structure_from_the_learned_potentials": {"cell_angstrom": [10.5, 10.5, 28.0], "elements": "O Si O O Si O O O O O O O Si Si O O Si Si O O Si O O O O O O Si Si O Si Si O Si Si Si O Si O O O Si Si O O O O O Si Si O O Si Si O O O O O O Si O O O O Si O O O O Si O O O O Hf O O Hf O O O O O O O Hf O O O O O O Hf O O O O Hf O O O Hf Hf O O Hf Hf O O O O O O O O Hf O Hf O Hf Hf O Hf O Hf O Hf O Hf Hf O Hf O O Hf O Hf Hf O O Hf O Hf Be O O Be O In O O Be Be O O In Be O O Be", "tags": "11101010001001110000010010011111101100010101111100010010000101001011001012222211221111222121212211221211112221111112122212222121211121212221121111111111111111111", "positions_angstrom": [[2.908, 4.876, 10.887], [2.241, 9.457, 12.045], [10.371, 1.566, 10.623], [10.174, 3.996, 5.325], [4.061, 2.707, 14.163], [6.128, 1.006, 5.803], [5.547, 1.24, 10.301], [4.032, 7.667, 8.426], [0.287, 7.834, 7.641], [8.171, 8.088, 7.99], [2.688, 1.935, 14.422], [9.475, 1.37, 5.716], [5.433, 10.312, 6.697], [3.275, 3.846, 9.548], [9.867, 8.722, 9.958], [8.339, 2.678, 12.064], [9.619, 8.668, 8.39], [2.504, 10.096, 6.958], [2.319, 4.42, 5.703], [2.261, 8.677, 6.156], [0.765, 8.012, 6.096], [7.118, 6.984, 10.153], [1.303, 0.606, 6.586], [10.314, 9.224, 5.485], [7.825, 5.341, 12.1], [5.412, 8.695, 6.379], [7.575, 3.194, 5.627], [4.392, 4.322, 11.632], [4.854, 0.065, 11.205], [4.799, 3.737, 10.167], [7.541, 6.888, 11.739], [8.813, 1.458, 11.102], [10.317, 4.098, 9.863], [4.936, 7.294, 7.122], [8.255, 4.045, 13.037], [0.728, 2.916, 10.546], [6.409, 2.52, 7.929], [6.594, 1.3, 8.99], [6.242, 6.45, 7.569], [2.105, 2.737, 9.641], [8.523, 5.543, 8.548], [9.644, 9.14, 11.504], [10.264, 0.127, 6.37], [8.024, 1.408, 9.681], [1.085, 3.421, 12.0], [4.965, 5.518, 12.416], [7.138, 3.835, 14.197], [1.585, 7.397, 15.569], [9.132, 2.937, 6.033], [0.816, 5.0, 5.957], [6.099, 10.469, 8.18], [2.545, 8.358, 10.819], [6.217, 2.586, 6.304], [9.75, 4.507, 8.422], [2.595, 9.29, 13.671], [9.269, 3.171, 7.637], [0.504, 5.069, 7.555], [4.152, 6.164, 6.245], [0.719, 6.55, 5.393], [4.789, 9.314, 10.162], [3.755, 4.588, 6.476], [4.122, 3.06, 12.586], [2.544, 9.824, 8.551], [3.454, 4.271, 8.04], [0.613, 9.494, 12.104], [7.463, 6.754, 8.562], [5.346, 1.897, 14.69], [9.632, 4.366, 13.736], [3.888, 0.28, 6.556], [4.923, 3.544, 5.977], [3.438, 8.772, 9.478], [9.679, 10.195, 7.832], [1.135, 6.238, 18.074], [2.865, 2.381, 20.655], [0.14, 2.372, 20.85], [4.27, 7.622, 21.145], [2.898, 0.624, 22.606], [8.149, 0.624, 22.607], [0.172, 4.329, 17.375], [6.287, 8.959, 14.853], [0.133, 5.869, 20.854], [8.143, 4.123, 22.621], [4.165, 4.077, 15.09], [4.941, 2.124, 17.308], [9.328, 0.56, 18.99], [5.68, 10.194, 12.528], [9.516, 4.119, 21.146], [2.893, 4.121, 22.616], [0.459, 0.617, 22.665], [2.098, 1.044, 17.273], [2.857, 5.866, 20.658], [5.924, 9.788, 17.34], [8.107, 5.867, 20.66], [7.975, 5.91, 18.435], [8.116, 2.383, 20.66], [0.14, 9.367, 20.846], [7.446, 1.979, 16.43], [3.937, 7.582, 19.012], [1.607, 2.372, 22.238], [8.146, 7.62, 22.611], [3.835, 6.244, 16.816], [5.705, 7.627, 22.675], [5.481, 7.558, 16.341], [0.051, 0.421, 17.331], [1.053, 4.541, 15.567], [1.968, 3.859, 18.067], [4.269, 4.123, 21.145], [6.858, 2.375, 22.242], [5.386, 9.372, 20.854], [1.051, 9.196, 17.995], [9.956, 2.419, 17.268], [4.102, 7.163, 14.411], [9.236, 7.612, 18.968], [7.066, 4.115, 17.852], [9.085, 9.351, 17.002], [0.455, 7.62, 22.67], [6.213, 3.716, 15.923], [5.709, 0.623, 22.668], [9.521, 7.618, 21.142], [5.702, 4.123, 22.674], [7.741, 9.404, 18.53], [4.275, 0.625, 21.142], [2.894, 7.62, 22.613], [6.853, 5.872, 22.246], [5.39, 2.376, 20.853], [8.122, 2.38, 18.386], [5.383, 5.875, 20.859], [3.037, 5.763, 18.585], [2.864, 9.37, 20.657], [2.707, 5.684, 15.163], [0.054, 7.662, 17.143], [3.469, 9.207, 16.138], [1.606, 9.367, 22.238], [1.789, 5.407, 13.371], [8.116, 9.37, 20.658], [3.341, 2.396, 18.421], [0.452, 4.119, 22.672], [9.526, 0.619, 21.14], [6.856, 9.372, 22.24], [4.136, 0.525, 19.031], [6.314, 5.86, 15.956], [1.602, 5.867, 22.242], [6.877, 0.833, 18.874], [2.333, 0.243, 15.291], [2.894, 8.241, 14.883], [6.775, 7.522, 18.05], [8.824, 7.861, 12.105], [1.82, 4.707, 12.046], [9.332, 4.214, 19.019], [3.067, 9.345, 18.369], [4.223, 4.172, 19.059], [8.715, 10.461, 11.758], [5.498, 0.733, 18.138], [6.173, 8.996, 13.298], [9.324, 5.941, 16.926], [6.335, 7.548, 12.686], [6.415, 0.383, 15.581], [5.089, 6.744, 13.23], [0.447, 0.04, 15.414], [3.222, 0.224, 11.62], [0.527, 4.623, 14.069]]}, "structure_after_r2SCAN": {"cell_angstrom": [10.5, 10.5, 28.0], "elements": "O Si O O Si O O O O O O O Si Si O O Si Si O O Si O O O O O O Si Si O Si Si O Si Si Si O Si O O O Si Si O O O O O Si Si O O Si Si O O O O O O Si O O O O Si O O O O Si O O O O Hf O O Hf O O O O O O O Hf O O O O O O Hf O O O O Hf O O O Hf Hf O O Hf Hf O O O O O O O O Hf O Hf O Hf Hf O Hf O Hf O Hf O Hf Hf O Hf O O Hf O Hf Hf O O Hf O Hf Be O O Be O In O O Be Be O O In Be O O Be", "tags": "11101010001001110000010010011111101100010101111100010010000101001011001012222211221111222121212211221211112221111112122212222121211121212221121111111111111111111", "positions_angstrom": [[3.018, 4.826, 10.766], [2.275, 9.463, 11.968], [10.39, 1.556, 10.604], [10.174, 3.996, 5.325], [4.349, 2.742, 14.026], [6.128, 1.006, 5.803], [5.568, 1.226, 10.304], [4.032, 7.667, 8.426], [0.287, 7.834, 7.641], [8.171, 8.088, 7.99], [2.993, 1.948, 14.296], [9.475, 1.37, 5.716], [5.433, 10.312, 6.697], [3.323, 3.74, 9.495], [9.896, 8.745, 9.949], [8.378, 2.694, 12.045], [9.619, 8.668, 8.39], [2.504, 10.096, 6.958], [2.319, 4.42, 5.703], [2.261, 8.677, 6.156], [0.765, 8.012, 6.096], [7.142, 7.03, 10.133], [1.303, 0.606, 6.586], [10.314, 9.224, 5.485], [7.948, 5.36, 11.974], [5.412, 8.695, 6.379], [7.575, 3.194, 5.627], [4.542, 4.324, 11.46], [4.861, 0.053, 11.183], [4.88, 3.65, 10.022], [7.634, 6.908, 11.686], [8.836, 1.466, 11.084], [10.355, 4.08, 9.85], [4.936, 7.294, 7.122], [8.38, 4.108, 12.959], [0.773, 2.885, 10.51], [6.409, 2.52, 7.929], [6.594, 1.3, 8.99], [6.242, 6.45, 7.569], [2.135, 2.658, 9.588], [8.523, 5.543, 8.548], [9.691, 9.164, 11.492], [10.264, 0.127, 6.37], [8.03, 1.408, 9.676], [1.216, 3.392, 11.943], [5.152, 5.568, 12.122], [7.297, 4.033, 14.158], [1.791, 7.398, 15.356], [9.132, 2.937, 6.033], [0.816, 5.0, 5.957], [6.099, 10.469, 8.18], [2.555, 8.34, 10.779], [6.217, 2.586, 6.304], [9.75, 4.507, 8.422], [2.74, 9.276, 13.539], [9.269, 3.171, 7.637], [0.504, 5.069, 7.555], [4.152, 6.164, 6.245], [0.719, 6.55, 5.393], [4.807, 9.298, 10.149], [3.755, 4.588, 6.476], [4.338, 3.097, 12.458], [2.544, 9.824, 8.551], [3.454, 4.271, 8.04], [0.657, 9.526, 12.082], [7.463, 6.754, 8.562], [5.663, 1.951, 14.49], [9.793, 4.415, 13.57], [3.888, 0.28, 6.556], [4.923, 3.544, 5.977], [3.448, 8.774, 9.46], [9.679, 10.195, 7.832], [1.359, 6.262, 17.811], [3.156, 2.434, 20.367], [0.43, 2.426, 20.562], [4.56, 7.675, 20.857], [3.188, 0.677, 22.318], [8.44, 0.678, 22.319], [0.41, 4.382, 17.122], [6.451, 8.93, 14.786], [0.424, 5.922, 20.566], [8.434, 4.176, 22.333], [4.411, 4.112, 14.944], [5.201, 2.174, 17.064], [9.62, 0.595, 18.73], [5.652, 10.172, 12.527], [9.807, 4.172, 20.858], [3.184, 4.174, 22.328], [0.749, 0.671, 22.377], [2.354, 1.03, 17.078], [3.147, 5.92, 20.37], [6.151, 9.85, 17.145], [8.397, 5.92, 20.372], [8.101, 5.95, 18.017], [8.406, 2.436, 20.372], [0.43, 9.42, 20.558], [7.714, 2.008, 16.208], [4.261, 7.65, 18.631], [1.898, 2.425, 21.95], [8.436, 7.673, 22.323], [4.046, 6.254, 16.552], [5.995, 7.68, 22.387], [5.635, 7.703, 16.453], [0.284, 0.467, 17.024], [1.282, 4.47, 15.31], [2.219, 3.9, 17.813], [4.56, 4.176, 20.857], [7.148, 2.428, 21.954], [5.676, 9.425, 20.566], [1.261, 9.225, 17.713], [10.229, 2.455, 17.017], [4.198, 7.148, 14.13], [9.499, 7.652, 18.648], [7.275, 4.042, 17.763], [9.306, 9.436, 16.702], [0.745, 7.674, 22.382], [6.414, 3.704, 15.881], [6.0, 0.676, 22.38], [9.812, 7.671, 20.854], [5.993, 4.176, 22.386], [8.023, 9.488, 18.301], [4.566, 0.678, 20.854], [3.184, 7.673, 22.325], [7.144, 5.926, 21.958], [5.681, 2.429, 20.565], [8.434, 2.413, 18.172], [5.673, 5.928, 20.571], [3.252, 5.79, 18.306], [3.154, 9.424, 20.369], [2.889, 5.688, 14.923], [0.242, 7.692, 16.892], [3.735, 9.16, 15.953], [1.896, 9.421, 21.95], [1.927, 5.462, 13.153], [8.406, 9.424, 20.37], [3.59, 2.453, 18.172], [0.742, 4.172, 22.384], [9.817, 0.673, 20.852], [7.146, 9.425, 21.952], [4.404, 0.585, 18.77], [6.654, 5.956, 16.29], [1.892, 5.92, 21.954], [7.145, 0.886, 18.648], [2.618, 0.241, 15.089], [3.093, 8.21, 14.705], [6.995, 7.697, 18.044], [8.916, 7.863, 12.085], [1.941, 4.692, 11.894], [9.583, 4.274, 18.73], [3.256, 9.429, 18.137], [4.482, 4.225, 18.77], [8.744, 10.472, 11.754], [5.766, 0.778, 17.912], [6.222, 8.971, 13.258], [9.55, 5.96, 16.605], [6.441, 7.57, 12.614], [6.707, 0.393, 15.357], [5.17, 6.759, 13.002], [0.728, 0.132, 15.125], [3.223, 0.248, 11.523], [0.72, 4.586, 13.841]]}, "run_times": ["melt and quench of 2 cells with the learned potential PET-MAD, 64 runs (161 atoms): 4,097 to 6,039 s each on 4 vCPUs (AMD EPYC).", "r²SCAN relaxation, 128 runs (161 atoms): 120 to 942 s each on 16 vCPUs (AMD EPYC, Intel Xeon).", "HSE06 single point, 4 runs (161 atoms): 430 to 622 s each on 16 vCPUs (AMD EPYC)."]}